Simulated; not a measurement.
{"material": "ZrRh₃ on Si(110)", "family": "metallic compounds on silicon and germanium", "design": {"semiconductor": "Si", "face": "(110)", "contact": "ZrRh3"}, "name": "ZrRh₃ on Si(110)", "semiconductor": "Si", "semiconductor_face": "(110)", "contact": "ZrRh3", "contact_structure": "relaxed from COD 1539035", "contact_space_group": "Pm-3m", "spin": "none, so any magnetic order is left out", "terminating_element": null, "segregated_element": null, "method": "Periodic cells of alternating semiconductor and contact, each with two interfaces and its own orientation of the contact, which takes the strain. The learned potential PET-MAD chose each cell's endings and arrangement. Our DFT code then relaxed all but the semiconductor's middle in r²SCAN (PAW, 480 eV). A barrier joins r²SCAN's Fermi level to the bulk's HSE06 band edges through the electrostatic potential in that middle, with spin–orbit coupling in the valence edge. It and the interface energy are means of the cell's two interfaces. The interface energy is against the bulk semiconductor and the strained contact, whose strain energy is the learned potential's, at the chemical potentials given, which are in the middle of any range that is left free, and against the pure element for any added atoms. That with no reservoir has each cell at the potentials that favour it least, of those that the two crystals allow. A relaxation has settled once its forces are under 0.12 eV/Å and the next step promises under 0.03 eV, or once they are under 0.35 eV/Å and two steps have gained under 0.03 eV.", "check_against_measurements": {"summary": "This method failed its comparison with measurements on such contacts. Against published barriers of 12 compound contacts on Si and Ge, half of them sputtered nitrides and most with one reading, it was 0.30 eV off (root mean square). The difference between two contacts was 0.36 eV off, which is worse than the 0.26 eV of predicting none, and had the right sign in only 7 of 18 pairs that differ by 0.2 eV or more. Three of the nitrides, including the worst miss, had an amorphous layer at the interface, which the calculation lacks, but it fails without them too. SiGe and interface energies are unchecked. So these values are this method's, and aren't known to be a real contact's.", "properties": {}}, "notes": ["every interface is clean and at 0 K; the search lets the outer 3 to 4 Å of each crystal mix, which for a reactive metal can take up most or all of the contact, as that may be only 11 Å thick", "the search is short and can miss the lowest arrangement, and the barriers have no image lowering or band bending", "the k-mesh is shifted to leave out the zone's centre, so states at a band's very edge aren't sampled; a negative barrier means that the Fermi level lies in the band, and its size is rough", "VASP supplied the band edges' small steps from the k-mesh to the true extrema, and the spin–orbit shift"], "caution": "Some of these results are doubtful; see the notes after them.", "electron_barrier_eV": 0.58, "hole_barrier_eV": 0.54, "hse06_band_gap_eV": 1.12, "interface_energy_J_per_m2": -1.25, "interface_energy_with_no_reservoir_J_per_m2": -0.59, "values_are": "means over the cells", "cells_without_a_result": 0, "barrier_standard_error_eV": 0.08, "barrier_standard_error_is": "from the 0.14 eV by which such a contact's cells usually scatter", "chemical_potentials_against_the_elements_eV": {"Si": 0.0, "Zr": -1.49, "Rh": -0.5}, "cells": [{"contact_face": "(110)", "contact_strains_percent": [-2.1, -2.1], "area_angstrom2": 62.8, "formula": "Rh43Si76Zr13", "electron_barrier_eV": 0.56, "hole_barrier_eV": 0.56, "interface_energy_J_per_m2": -1.22, "rough_electron_barriers_at_the_semiconductors_upper_and_lower_faces_from_the_field_in_its_middle_eV": [0.37, 0.74], "depth_of_the_deepest_atom_whose_bonding_differs_from_the_bulks_angstrom": 3.7, "k_mesh": [4, 4, 1], "largest_force_eV_per_angstrom": 0.066, "relaxation_settled": true, "thickest_mixed_layer_angstrom": 3.7, "contact_atoms": 56, "contact_atoms_over_3.6_angstrom_from_the_semiconductors": 21, "structure_from_the_learned_potential": {"lattice_angstrom": [[3.846, 5.44, 0.0], [-7.693, 5.44, 0.0], [1.712, -4.87, 36.102]], "species": ["Rh", "Rh", "Rh", "Rh", "Rh", "Rh", "Zr", "Zr", "Zr", "Si", "Rh", "Rh", "Si", "Si", "Si", "Rh", "Rh", "Si", "Rh", "Rh", "Si", "Si", "Si", "Rh", "Rh", "Rh", "Si", "Si", "Si", "Si", "Si", "Si", "Si", "Si", "Si", "Si", "Si", "Si", "Si", "Si", "Si", "Si", "Si", "Si", "Si", "Si", "Si", "Si", "Si", "Si", "Si", "Si", "Si", "Si", "Si", "Si", "Si", "Si", "Si", "Si", "Si", "Si", "Si", "Si", "Si", "Si", "Si", "Si", "Si", "Si", "Si", "Si", "Si", "Si", "Si", "Si", "Si", "Si", "Si", "Si", "Si", "Si", "Si", "Si", "Si", "Zr", "Si", "Rh", "Si", "Rh", "Si", "Si", "Si", "Si", "Si", "Si", "Rh", "Rh", "Rh", "Rh", "Rh", "Si", "Rh", "Rh", "Rh", "Zr", "Zr", "Zr", "Rh", "Rh", "Rh", "Rh", "Rh", "Rh", "Zr", "Zr", "Zr", "Rh", "Rh", "Rh", "Rh", "Rh", "Rh", "Rh", "Rh", "Rh", "Zr", "Zr", "Zr", "Rh", "Rh", "Rh"], "cartesian_positions_angstrom": [[1.854, 3.572, -15.611], [-0.766, 2.591, -15.596], [0.549, 7.222, -15.514], [-3.332, 9.935, -15.435], [-2.026, 6.279, -15.402], [-4.549, 5.354, -15.354], [-3.988, 7.688, -14.202], [2.257, 5.837, -14.161], [-2.44, 3.951, -14.046], [0.378, 3.532, -13.865], [-6.48, 6.759, -13.789], [-1.284, 8.641, -13.69], [-0.501, 6.391, -13.586], [-3.146, 10.008, -13.068], [-4.562, 5.404, -12.782], [-2.458, 6.395, -12.188], [0.071, 4.773, -11.927], [1.509, 2.636, -11.754], [-0.834, 2.054, -11.771], [0.181, 7.552, -11.37], [2.297, 5.242, -11.383], [-1.632, 8.949, -11.24], [-2.04, 3.992, -11.112], [-4.015, 8.782, -11.098], [-6.428, 5.79, -11.076], [-3.871, 4.986, -10.12], [-2.32, 6.861, -9.754], [-5.008, 7.07, -9.665], [-0.08, 5.664, -9.674], [-1.867, 1.551, -9.606], [-4.015, 10.627, -9.392], [-3.89, 4.111, -7.903], [0.035, 4.167, -7.779], [-1.935, 8.122, -7.717], [1.948, 2.718, -7.684], [-1.909, 2.836, -7.651], [-3.837, 9.461, -7.432], [-1.932, 6.766, -5.79], [-5.754, 6.799, -5.764], [-1.92, 1.398, -5.775], [-3.86, 5.387, -5.852], [0.002, 0.066, -5.674], [0.023, 5.445, -5.787], [-3.846, 4.08, -3.846], [-3.846, 9.519, -3.846], [0.0, 4.08, -3.846], [-1.923, 8.159, -3.846], [1.923, 2.72, -3.846], [-1.923, 2.72, -3.846], [-1.923, 6.8, -1.923], [-5.77, 6.8, -1.923], [-1.923, 1.36, -1.923], [-3.846, 5.44, -1.923], [0.0, 0.0, -1.923], [0.0, 5.44, -1.923], [-3.846, 4.08, 0.0], [-3.846, 9.519, 0.0], [0.0, 4.08, 0.0], [-1.923, 8.159, 0.0], [1.923, 2.72, 0.0], [-1.923, 2.72, 0.0], [-1.923, 6.8, 1.923], [-5.77, 6.8, 1.923], [-1.923, 1.36, 1.923], [-3.846, 5.44, 1.923], [0.0, 0.0, 1.923], [0.0, 5.44, 1.923], [-3.846, 4.08, 3.846], [-3.846, 9.519, 3.846], [0.0, 4.08, 3.846], [-1.923, 8.159, 3.846], [1.923, 2.72, 3.846], [-1.923, 2.72, 3.846], [-1.89, 6.809, 5.786], [-5.832, 6.786, 5.789], [-1.914, 1.387, 5.779], [-3.849, 5.523, 5.687], [-0.034, -0.062, 5.784], [0.029, 5.419, 5.841], [-3.849, 3.917, 7.31], [-5.792, 8.039, 7.781], [-3.917, 9.509, 7.779], [-1.786, 2.59, 7.831], [-1.985, 8.046, 7.804], [0.18, 4.217, 7.927], [-2.078, 5.352, 9.056], [-0.863, 0.609, 8.999], [-3.84, 2.867, 9.339], [-6.171, 6.691, 9.753], [0.843, 5.6, 9.974], [-5.586, 4.418, 10.164], [-1.318, 7.226, 10.913], [0.272, 3.569, 10.913], [-2.185, 3.013, 11.006], [-3.696, 6.404, 11.07], [2.782, 4.439, 11.069], [-0.562, 1.335, 11.33], [-4.044, 4.141, 11.884], [-2.957, 8.71, 11.838], [-5.563, 7.762, 11.804], [-1.198, 5.125, 12.028], [1.184, 6.021, 12.538], [-2.205, 2.735, 13.381], [-3.497, 6.407, 13.418], [2.856, 4.581, 13.42], [-6.09, 5.496, 13.474], [-0.999, 7.416, 13.724], [0.33, 3.513, 13.758], [-4.137, 4.192, 14.885], [-5.397, 7.71, 14.912], [-1.586, 5.043, 14.92], [-2.901, 8.712, 14.916], [-0.314, 1.325, 14.994], [0.96, 5.924, 14.979], [2.898, 4.562, 16.399], [-2.224, 2.774, 16.349], [-3.495, 6.404, 16.356], [-6.056, 5.486, 16.347], [0.337, 3.661, 16.398], [-0.936, 7.313, 16.378], [-5.43, 7.761, 17.776], [0.99, 5.934, 17.804], [-4.148, 4.122, 17.732], [-2.857, 8.668, 17.762], [-0.29, 1.406, 17.8], [-1.58, 5.03, 17.775], [0.326, 3.698, 19.209], [-0.907, 7.266, 19.174], [-6.084, 5.502, 19.166], [2.905, 4.615, 19.267], [-2.206, 2.75, 19.193], [-3.51, 6.372, 19.177]]}, "structure_relaxed_in_r2scan": {"lattice_angstrom": [[3.846, 5.44, 0.0], [-7.693, 5.44, 0.0], [1.709, -4.877, 36.106]], "species": ["Rh", "Rh", "Rh", "Rh", "Rh", "Rh", "Zr", "Zr", "Zr", "Si", "Rh", "Rh", "Si", "Si", "Si", "Rh", "Rh", "Si", "Rh", "Rh", "Si", "Si", "Si", "Rh", "Rh", "Rh", "Si", "Si", "Si", "Si", "Si", "Si", "Si", "Si", "Si", "Si", "Si", "Si", "Si", "Si", "Si", "Si", "Si", "Si", "Si", "Si", "Si", "Si", "Si", "Si", "Si", "Si", "Si", "Si", "Si", "Si", "Si", "Si", "Si", "Si", "Si", "Si", "Si", "Si", "Si", "Si", "Si", "Si", "Si", "Si", "Si", "Si", "Si", "Si", "Si", "Si", "Si", "Si", "Si", "Si", "Si", "Si", "Si", "Si", "Si", "Zr", "Si", "Rh", "Si", "Rh", "Si", "Si", "Si", "Si", "Si", "Si", "Rh", "Rh", "Rh", "Rh", "Rh", "Si", "Rh", "Rh", "Rh", "Zr", "Zr", "Zr", "Rh", "Rh", "Rh", "Rh", "Rh", "Rh", "Zr", "Zr", "Zr", "Rh", "Rh", "Rh", "Rh", "Rh", "Rh", "Rh", "Rh", "Rh", "Zr", "Zr", "Zr", "Rh", "Rh", "Rh"], "cartesian_positions_angstrom": [[1.854, 3.556, -15.618], [-0.744, 2.609, -15.601], [0.546, 7.229, -15.499], [-3.297, 9.939, -15.44], [-1.988, 6.311, -15.431], [-4.533, 5.351, -15.351], [-3.964, 7.664, -14.215], [2.264, 5.831, -14.197], [-2.427, 4.007, -14.075], [0.394, 3.55, -13.875], [-6.482, 6.768, -13.792], [-1.282, 8.638, -13.681], [-0.509, 6.407, -13.576], [-3.147, 10.0, -13.085], [-4.561, 5.403, -12.751], [-2.449, 6.429, -12.113], [0.061, 4.798, -11.94], [1.481, 2.621, -11.764], [-0.881, 2.058, -11.746], [0.161, 7.562, -11.343], [2.305, 5.237, -11.421], [-1.682, 8.912, -11.212], [-2.073, 4.027, -11.144], [-4.052, 8.796, -11.106], [-6.487, 5.794, -11.077], [-3.915, 5.0, -10.128], [-2.261, 6.725, -9.657], [-5.049, 7.071, -9.686], [-0.119, 5.638, -9.657], [-1.897, 1.506, -9.588], [-4.062, 10.594, -9.396], [-3.895, 4.106, -7.919], [0.053, 4.153, -7.753], [-1.932, 8.106, -7.71], [1.956, 2.699, -7.678], [-1.905, 2.835, -7.661], [-3.827, 9.452, -7.425], [-1.936, 6.761, -5.777], [-5.75, 6.79, -5.754], [-1.922, 1.404, -5.776], [-3.859, 5.373, -5.857], [-0.001, 0.066, -5.675], [0.023, 5.447, -5.779], [-3.846, 4.08, -3.846], [-3.846, 9.519, -3.846], [0.0, 4.08, -3.846], [-1.923, 8.159, -3.846], [1.923, 2.72, -3.846], [-1.923, 2.72, -3.846], [-1.923, 6.8, -1.923], [-5.77, 6.8, -1.923], [-1.923, 1.36, -1.923], [-3.846, 5.44, -1.923], [0.0, 0.0, -1.923], [0.0, 5.44, -1.923], [-3.846, 4.08, 0.0], [-3.846, 9.519, 0.0], [0.0, 4.08, 0.0], [-1.923, 8.159, 0.0], [1.923, 2.72, 0.0], [-1.923, 2.72, 0.0], [-1.923, 6.8, 1.923], [-5.77, 6.8, 1.923], [-1.923, 1.36, 1.923], [-3.846, 5.44, 1.923], [0.0, 0.0, 1.923], [0.0, 5.44, 1.923], [-3.846, 4.08, 3.846], [-3.846, 9.519, 3.846], [0.0, 4.08, 3.846], [-1.923, 8.159, 3.846], [1.923, 2.72, 3.846], [-1.923, 2.72, 3.846], [-1.895, 6.818, 5.796], [-5.847, 6.789, 5.796], [-1.9, 1.395, 5.776], [-3.854, 5.534, 5.682], [-0.036, -0.077, 5.794], [0.033, 5.436, 5.84], [-3.824, 3.865, 7.252], [-5.81, 8.042, 7.783], [-3.934, 9.496, 7.788], [-1.753, 2.618, 7.834], [-1.984, 8.059, 7.821], [0.197, 4.25, 7.939], [-2.114, 5.288, 9.073], [-0.856, 0.596, 8.999], [-3.856, 2.904, 9.305], [-6.198, 6.703, 9.739], [0.837, 5.611, 9.947], [-5.561, 4.46, 10.166], [-1.315, 7.215, 10.872], [0.294, 3.589, 10.894], [-2.159, 3.027, 10.978], [-3.68, 6.43, 11.049], [2.822, 4.443, 11.04], [-0.586, 1.34, 11.331], [-4.01, 4.158, 11.838], [-2.914, 8.714, 11.819], [-5.556, 7.78, 11.776], [-1.188, 5.112, 12.024], [1.183, 6.005, 12.568], [-2.184, 2.732, 13.365], [-3.487, 6.403, 13.39], [2.874, 4.597, 13.398], [-6.066, 5.509, 13.508], [-0.996, 7.41, 13.706], [0.35, 3.507, 13.748], [-4.104, 4.174, 14.835], [-5.367, 7.745, 14.876], [-1.574, 5.034, 14.86], [-2.895, 8.713, 14.873], [-0.316, 1.324, 14.966], [0.982, 5.93, 14.99], [2.925, 4.563, 16.412], [-2.212, 2.787, 16.336], [-3.484, 6.397, 16.349], [-6.044, 5.499, 16.325], [0.356, 3.664, 16.388], [-0.926, 7.314, 16.36], [-5.411, 7.764, 17.759], [1.001, 5.933, 17.779], [-4.126, 4.124, 17.72], [-2.841, 8.654, 17.74], [-0.298, 1.417, 17.784], [-1.571, 5.033, 17.754], [0.342, 3.703, 19.164], [-0.9, 7.253, 19.147], [-6.075, 5.506, 19.108], [2.915, 4.611, 19.267], [-2.202, 2.751, 19.184], [-3.501, 6.373, 19.175]]}}, {"contact_face": "(100)", "contact_strains_percent": [3.8, -2.1], "area_angstrom2": 62.8, "formula": "Rh47Si74Zr12", "electron_barrier_eV": 0.61, "hole_barrier_eV": 0.51, "interface_energy_J_per_m2": -1.35, "depth_of_the_deepest_atom_whose_bonding_differs_from_the_bulks_angstrom": 4.0, "k_mesh": [6, 2, 1], "largest_force_eV_per_angstrom": 0.088, "relaxation_settled": true, "thickest_mixed_layer_angstrom": 3.2, "contact_atoms": 59, "contact_atoms_over_3.6_angstrom_from_the_semiconductors": 23, "structure_from_the_learned_potential": {"lattice_angstrom": [[0.0, 5.44, 0.0], [-11.539, 0.0, 0.0], [-2.844, 1.993, 36.405]], "species": ["Rh", "Zr", "Zr", "Rh", "Zr", "Zr", "Rh", "Rh", "Si", "Si", "Rh", "Si", "Rh", "Si", "Rh", "Rh", "Rh", "Si", "Si", "Rh", "Rh", "Si", "Rh", "Si", "Si", "Rh", "Si", "Si", "Si", "Si", "Si", "Si", "Si", "Si", "Si", "Si", "Si", "Si", "Si", "Si", "Si", "Si", "Si", "Si", "Si", "Si", "Si", "Si", "Si", "Si", "Si", "Si", "Si", "Si", "Si", "Si", "Si", "Si", "Si", "Si", "Si", "Si", "Si", "Si", "Si", "Si", "Si", "Si", "Si", "Si", "Si", "Si", "Si", "Si", "Si", "Si", "Si", "Si", "Si", "Si", "Si", "Si", "Rh", "Rh", "Si", "Si", "Si", "Rh", "Rh", "Si", "Si", "Rh", "Rh", "Rh", "Rh", "Si", "Rh", "Rh", "Si", "Si", "Si", "Rh", "Rh", "Zr", "Rh", "Rh", "Zr", "Zr", "Zr", "Rh", "Rh", "Rh", "Rh", "Rh", "Rh", "Rh", "Rh", "Zr", "Zr", "Zr", "Zr", "Rh", "Rh", "Rh", "Rh", "Rh", "Rh", "Rh", "Rh", "Rh", "Rh", "Rh", "Rh"], "cartesian_positions_angstrom": [[-5.71, 1.193, -14.602], [-8.732, 1.349, -14.515], [-5.496, 3.88, -14.572], [-2.726, 3.968, -14.491], [-2.806, 1.271, -14.414], [-11.404, 4.032, -14.365], [-11.484, 1.331, -14.311], [-8.442, 4.05, -14.282], [-6.926, 0.036, -12.895], [-5.042, 1.944, -12.532], [-1.413, 5.367, -12.439], [-3.418, 4.127, -12.275], [-9.951, 2.558, -12.169], [-7.763, 3.231, -12.151], [-1.448, 2.628, -12.092], [-9.123, 5.282, -11.586], [-5.701, 3.996, -11.316], [-11.304, 4.121, -11.282], [-11.33, 1.04, -11.127], [-3.704, 0.823, -10.957], [-6.771, 1.366, -10.887], [-9.013, 1.744, -10.064], [-3.251, 3.569, -9.901], [-1.799, 1.714, -9.896], [-7.59, 4.825, -9.812], [-0.996, 5.024, -9.594], [-5.13, 2.273, -9.492], [-5.079, 5.258, -9.327], [-9.609, 2.624, -7.857], [-1.868, 2.862, -7.791], [-11.435, 4.145, -7.775], [-7.739, 4.0, -7.635], [-3.949, 4.147, -7.561], [-5.79, 2.763, -7.353], [-1.886, 1.428, -5.84], [-9.632, 1.378, -5.822], [-5.794, 1.252, -5.655], [0.016, -0.004, -5.798], [-7.753, -0.015, -5.769], [-3.782, 0.077, -5.707], [0.0, 4.08, -3.846], [-7.693, 4.08, -3.846], [-3.846, 4.08, -3.846], [-9.616, 2.72, -3.846], [-5.77, 2.72, -3.846], [-1.923, 2.72, -3.846], [-9.616, 1.36, -1.923], [-5.77, 1.36, -1.923], [-1.923, 1.36, -1.923], [-7.693, 0.0, -1.923], [-3.846, 0.0, -1.923], [0.0, 0.0, -1.923], [-7.693, 4.08, 0.0], [-3.846, 4.08, 0.0], [0.0, 4.08, 0.0], [-5.77, 2.72, 0.0], [-1.923, 2.72, 0.0], [-9.616, 2.72, 0.0], [-5.77, 1.36, 1.923], [-1.923, 1.36, 1.923], [-9.616, 1.36, 1.923], [-3.846, 0.0, 1.923], [0.0, 0.0, 1.923], [-7.693, 0.0, 1.923], [-3.846, 4.08, 3.846], [0.0, 4.08, 3.846], [-7.693, 4.08, 3.846], [-1.923, 2.72, 3.846], [-9.616, 2.72, 3.846], [-5.77, 2.72, 3.846], [-1.917, 1.347, 5.779], [-9.655, 1.342, 5.75], [-5.746, 1.355, 5.776], [-0.028, -0.028, 5.788], [-7.684, 0.046, 5.734], [-3.838, -0.016, 5.782], [-7.64, 4.02, 7.539], [-3.791, 3.916, 7.586], [-9.572, 2.707, 7.663], [-0.05, 4.128, 7.77], [-5.753, 2.568, 7.802], [-1.84, 2.52, 7.832], [-9.76, 4.623, 9.296], [-2.342, 4.327, 9.466], [-7.136, 4.699, 9.703], [-9.508, 1.609, 9.72], [-0.213, 0.302, 9.836], [-6.021, 1.504, 9.912], [-2.137, 1.603, 9.985], [-4.291, 3.165, 10.191], [-4.057, 0.309, 10.256], [-11.267, 2.775, 10.908], [-8.265, 3.112, 11.237], [-8.318, 0.396, 11.384], [-5.657, 4.569, 11.561], [-2.045, 3.054, 11.875], [-0.954, 5.1, 11.94], [-4.192, 1.874, 12.128], [-10.087, 4.497, 12.22], [-6.598, 1.72, 12.28], [-10.041, 1.699, 12.479], [-8.721, 3.156, 14.044], [-2.734, 3.277, 14.123], [-2.681, 0.551, 14.113], [-5.625, 0.612, 14.183], [-11.225, 0.527, 14.186], [-0.037, 3.255, 14.254], [-5.591, 3.372, 14.279], [-8.361, 0.413, 14.305], [-1.312, 1.879, 16.098], [-9.952, 4.572, 16.138], [-7.078, 1.916, 16.129], [-4.127, 4.658, 16.088], [-4.151, 1.916, 16.084], [-1.313, 4.628, 16.107], [-9.935, 1.875, 16.144], [-7.054, 4.604, 16.172], [-2.755, 0.567, 18.087], [-11.399, 3.247, 18.087], [-8.538, 0.537, 18.086], [-5.547, 3.247, 18.059], [-2.717, 3.273, 18.076], [-11.424, 0.534, 18.066], [-8.509, 3.243, 18.103], [-5.573, 0.54, 18.065], [-1.327, 1.926, 20.077], [-10.011, 4.621, 20.046], [-7.006, 1.876, 20.007], [-4.123, 4.62, 20.052], [-4.153, 1.921, 20.062], [-1.318, 4.667, 20.055], [-10.016, 1.872, 20.035], [-6.997, 4.583, 19.977]]}, "structure_relaxed_in_r2scan": {"lattice_angstrom": [[0.0, 5.44, 0.0], [-11.539, 0.0, 0.0], [-2.462, 2.028, 36.284]], "species": ["Rh", "Zr", "Zr", "Rh", "Zr", "Zr", "Rh", "Rh", "Si", "Si", "Rh", "Si", "Rh", "Si", "Rh", "Rh", "Rh", "Si", "Si", "Rh", "Rh", "Si", "Rh", "Si", "Si", "Rh", "Si", "Si", "Si", "Si", "Si", "Si", "Si", "Si", "Si", "Si", "Si", "Si", "Si", "Si", "Si", "Si", "Si", "Si", "Si", "Si", "Si", "Si", "Si", "Si", "Si", "Si", "Si", "Si", "Si", "Si", "Si", "Si", "Si", "Si", "Si", "Si", "Si", "Si", "Si", "Si", "Si", "Si", "Si", "Si", "Si", "Si", "Si", "Si", "Si", "Si", "Si", "Si", "Si", "Si", "Si", "Si", "Rh", "Rh", "Si", "Si", "Si", "Rh", "Rh", "Si", "Si", "Rh", "Rh", "Rh", "Rh", "Si", "Rh", "Rh", "Si", "Si", "Si", "Rh", "Rh", "Zr", "Rh", "Rh", "Zr", "Zr", "Zr", "Rh", "Rh", "Rh", "Rh", "Rh", "Rh", "Rh", "Rh", "Zr", "Zr", "Zr", "Zr", "Rh", "Rh", "Rh", "Rh", "Rh", "Rh", "Rh", "Rh", "Rh", "Rh", "Rh", "Rh"], "cartesian_positions_angstrom": [[-6.084, 1.165, -14.39], [-9.07, 1.32, -14.333], [-5.861, 3.856, -14.363], [-3.053, 3.977, -14.388], [-3.212, 1.264, -14.371], [-11.71, 4.024, -14.352], [-11.928, 1.31, -14.472], [-8.795, 4.018, -14.104], [-7.25, 0.023, -12.626], [-5.325, 1.765, -12.295], [-1.844, 5.453, -12.179], [-3.703, 4.006, -12.196], [-10.169, 2.565, -11.466], [-8.028, 3.168, -12.016], [-1.578, 2.736, -12.258], [-9.407, 5.23, -11.372], [-5.89, 3.817, -11.252], [-11.712, 4.17, -11.015], [-11.246, 0.846, -12.412], [-4.189, 0.528, -10.667], [-7.054, 1.282, -10.625], [-9.328, 1.476, -9.594], [-2.365, 3.863, -9.523], [-2.147, 1.566, -10.291], [-7.642, 4.622, -9.771], [-0.069, 6.026, -9.628], [-4.417, 2.717, -9.758], [-5.601, 6.116, -8.79], [-9.66, 2.745, -7.646], [-1.244, 2.315, -8.043], [-11.475, 4.326, -7.909], [-7.66, 3.926, -7.56], [-4.026, 4.49, -7.898], [-5.66, 2.733, -7.52], [-1.846, 1.427, -5.863], [-9.65, 1.344, -5.76], [-5.671, 1.309, -5.679], [-0.011, -0.05, -5.792], [-7.666, 0.03, -5.776], [-3.725, 0.008, -5.764], [0.0, 4.08, -3.846], [-7.693, 4.08, -3.846], [-3.846, 4.08, -3.846], [-9.616, 2.72, -3.846], [-5.77, 2.72, -3.846], [-1.923, 2.72, -3.846], [-9.616, 1.36, -1.923], [-5.77, 1.36, -1.923], [-1.923, 1.36, -1.923], [-7.693, 0.0, -1.923], [-3.846, 0.0, -1.923], [0.0, 0.0, -1.923], [-7.693, 4.08, 0.0], [-3.846, 4.08, 0.0], [0.0, 4.08, 0.0], [-5.77, 2.72, 0.0], [-1.923, 2.72, 0.0], [-9.616, 2.72, 0.0], [-5.77, 1.36, 1.923], [-1.923, 1.36, 1.923], [-9.616, 1.36, 1.923], [-3.846, 0.0, 1.923], [0.0, 0.0, 1.923], [-7.693, 0.0, 1.923], [-3.846, 4.08, 3.846], [0.0, 4.08, 3.846], [-7.693, 4.08, 3.846], [-1.923, 2.72, 3.846], [-9.616, 2.72, 3.846], [-5.77, 2.72, 3.846], [-1.924, 1.348, 5.78], [-9.648, 1.328, 5.743], [-5.748, 1.359, 5.78], [-0.029, -0.03, 5.788], [-7.674, 0.029, 5.738], [-3.847, -0.018, 5.789], [-7.637, 3.989, 7.53], [-3.818, 3.87, 7.555], [-9.615, 2.72, 7.64], [-0.069, 4.124, 7.761], [-5.774, 2.51, 7.839], [-1.847, 2.492, 7.854], [-9.776, 4.665, 9.26], [-2.334, 4.287, 9.436], [-7.215, 4.86, 9.626], [-9.559, 1.618, 9.708], [-0.235, 0.306, 9.835], [-5.998, 1.447, 9.987], [-2.169, 1.576, 10.012], [-4.271, 3.106, 10.115], [-4.051, 0.21, 10.365], [-11.294, 2.83, 10.9], [-8.415, 3.173, 11.176], [-8.334, 0.453, 11.418], [-5.776, 4.339, 11.459], [-2.052, 2.999, 11.893], [-1.053, 5.072, 11.92], [-4.183, 1.877, 12.106], [-10.133, 4.562, 12.237], [-6.664, 1.916, 12.271], [-10.052, 1.777, 12.473], [-8.679, 3.217, 13.994], [-2.745, 3.301, 14.11], [-2.687, 0.574, 14.117], [-5.652, 0.659, 14.104], [-11.247, 0.552, 14.133], [-0.054, 3.276, 14.241], [-5.575, 3.425, 14.288], [-8.382, 0.481, 14.304], [-1.301, 1.909, 16.088], [-9.95, 4.612, 16.091], [-7.088, 1.96, 16.094], [-4.137, 4.691, 16.076], [-4.174, 1.937, 16.046], [-1.302, 4.661, 16.086], [-9.932, 1.917, 16.084], [-7.075, 4.654, 16.133], [-2.744, 0.594, 18.044], [-11.348, 3.282, 18.067], [-8.567, 0.577, 18.079], [-5.574, 3.279, 18.02], [-2.718, 3.3, 18.049], [-11.408, 0.566, 18.048], [-8.505, 3.286, 18.08], [-5.629, 0.583, 18.019], [-1.258, 1.939, 20.042], [-9.989, 4.653, 20.088], [-7.044, 1.905, 20.006], [-4.181, 4.682, 19.945], [-4.184, 1.937, 19.987], [-1.27, 4.683, 20.041], [-9.981, 1.906, 20.076], [-7.037, 4.628, 19.985]]}}, {"contact_face": "(110)", "contact_strains_percent": [-2.1, -2.1], "area_angstrom2": 41.8, "formula": "Rh29Si52Zr6", "electron_barrier_eV": 0.58, "hole_barrier_eV": 0.54, "interface_energy_J_per_m2": -1.18, "k_mesh": [4, 4, 1], "largest_force_eV_per_angstrom": 0.111, "relaxation_settled": true, "thickest_mixed_layer_angstrom": 2.0, "contact_atoms": 35, "contact_atoms_over_3.6_angstrom_from_the_semiconductors": 13, "structure_from_the_learned_potential": {"lattice_angstrom": [[3.846, 5.44, 0.0], [-3.846, 5.44, 0.0], [1.455, 0.351, 36.085]], "species": ["Rh", "Rh", "Zr", "Zr", "Rh", "Rh", "Rh", "Rh", "Si", "Si", "Si", "Si", "Rh", "Rh", "Rh", "Rh", "Si", "Si", "Si", "Si", "Si", "Si", "Si", "Si", "Si", "Si", "Si", "Si", "Si", "Si", "Si", "Si", "Si", "Si", "Si", "Si", "Si", "Si", "Si", "Si", "Si", "Si", "Si", "Si", "Si", "Si", "Si", "Si", "Si", "Si", "Si", "Si", "Si", "Si", "Si", "Si", "Si", "Si", "Si", "Si", "Rh", "Rh", "Si", "Si", "Rh", "Si", "Si", "Rh", "Rh", "Rh", "Rh", "Zr", "Rh", "Zr", "Rh", "Rh", "Rh", "Rh", "Rh", "Zr", "Zr", "Rh", "Rh", "Rh", "Rh", "Rh", "Rh"], "cartesian_positions_angstrom": [[0.012, 0.249, -15.518], [0.012, 5.686, -15.523], [0.013, 8.405, -15.41], [0.013, 2.963, -15.398], [-1.914, 4.332, -13.865], [1.938, 4.332, -13.866], [1.937, 7.0, -13.765], [-1.908, 7.0, -13.764], [0.013, 0.256, -13.274], [0.013, 5.691, -13.279], [-1.913, 2.926, -11.866], [1.935, 2.926, -11.865], [0.011, 9.616, -11.597], [0.011, 4.175, -11.599], [0.011, 6.952, -11.314], [0.01, 1.513, -11.309], [1.931, 6.828, -9.698], [-1.914, 6.827, -9.698], [0.006, 10.732, -9.62], [0.006, 5.292, -9.622], [1.929, 8.157, -7.741], [-1.917, 8.157, -7.741], [0.007, 4.067, -7.646], [0.007, 9.507, -7.645], [-1.919, 6.812, -5.79], [1.927, 6.812, -5.79], [-3.844, 5.455, -5.755], [0.003, 5.454, -5.756], [0.0, 9.519, -3.846], [0.0, 4.08, -3.846], [1.923, 2.72, -3.846], [-1.923, 2.72, -3.846], [-1.923, 6.8, -1.923], [1.923, 6.8, -1.923], [-3.846, 5.44, -1.923], [0.0, 5.44, -1.923], [0.0, 9.519, 0.0], [0.0, 4.08, 0.0], [-1.923, 8.159, 0.0], [-1.923, 2.72, 0.0], [-1.923, 6.8, 1.923], [1.923, 6.8, 1.923], [-3.846, 5.44, 1.923], [0.0, 5.44, 1.923], [0.0, 9.519, 3.846], [0.0, 4.08, 3.846], [-1.923, 8.159, 3.846], [-1.923, 2.72, 3.846], [-1.955, 6.822, 5.79], [1.946, 6.778, 5.793], [-3.833, 5.395, 5.846], [-0.03, 5.519, 5.655], [-0.058, 4.093, 7.442], [1.858, 2.817, 7.675], [0.05, 9.478, 7.835], [1.937, 8.083, 7.766], [0.16, 5.491, 9.259], [1.144, 2.034, 9.784], [-3.472, 4.839, 10.093], [2.382, 7.217, 9.989], [1.807, 4.94, 10.794], [-1.354, 5.98, 10.877], [-0.832, 8.382, 11.446], [0.03, 3.36, 11.557], [-2.34, 3.326, 11.732], [1.499, 6.376, 12.673], [-2.508, 5.692, 12.866], [3.17, 4.645, 13.285], [-0.337, 1.933, 13.436], [-0.545, 7.32, 13.45], [-0.348, 4.692, 13.431], [1.461, 8.764, 14.918], [1.478, 6.045, 15.005], [1.469, 3.33, 15.067], [-2.384, 6.049, 15.092], [-0.459, 4.675, 16.409], [-0.45, 10.118, 16.412], [-0.468, 1.963, 16.418], [-0.439, 7.406, 16.408], [1.466, 6.041, 17.796], [-2.377, 6.041, 17.83], [1.469, 8.761, 17.82], [1.47, 3.318, 17.852], [-0.46, 1.963, 19.246], [-0.449, 7.402, 19.243], [-0.456, 10.11, 19.24], [-0.454, 4.671, 19.241]]}, "structure_relaxed_in_r2scan": {"lattice_angstrom": [[3.846, 5.44, 0.0], [-3.846, 5.44, 0.0], [1.462, 0.304, 36.087]], "species": ["Rh", "Rh", "Zr", "Zr", "Rh", "Rh", "Rh", "Rh", "Si", "Si", "Si", "Si", "Rh", "Rh", "Rh", "Rh", "Si", "Si", "Si", "Si", "Si", "Si", "Si", "Si", "Si", "Si", "Si", "Si", "Si", "Si", "Si", "Si", "Si", "Si", "Si", "Si", "Si", "Si", "Si", "Si", "Si", "Si", "Si", "Si", "Si", "Si", "Si", "Si", "Si", "Si", "Si", "Si", "Si", "Si", "Si", "Si", "Si", "Si", "Si", "Si", "Rh", "Rh", "Si", "Si", "Rh", "Si", "Si", "Rh", "Rh", "Rh", "Rh", "Zr", "Rh", "Zr", "Rh", "Rh", "Rh", "Rh", "Rh", "Zr", "Zr", "Rh", "Rh", "Rh", "Rh", "Rh", "Rh"], "cartesian_positions_angstrom": [[0.007, 0.31, -15.537], [0.017, 5.742, -15.542], [0.012, 8.445, -15.446], [0.014, 3.002, -15.443], [-1.91, 4.33, -13.836], [1.935, 4.329, -13.83], [1.938, 7.014, -13.672], [-1.906, 7.015, -13.662], [0.015, 0.243, -13.312], [0.014, 5.682, -13.316], [-1.912, 2.924, -11.796], [1.932, 2.929, -11.786], [0.012, 9.589, -11.638], [0.008, 4.151, -11.638], [0.008, 6.916, -11.316], [0.01, 1.475, -11.312], [1.928, 6.775, -9.698], [-1.919, 6.773, -9.692], [-0.002, 10.678, -9.649], [-0.002, 5.241, -9.649], [1.928, 8.145, -7.743], [-1.919, 8.145, -7.741], [0.006, 4.062, -7.633], [0.005, 9.501, -7.632], [-1.92, 6.811, -5.787], [1.926, 6.812, -5.788], [-3.844, 5.452, -5.751], [0.003, 5.451, -5.752], [0.0, 9.519, -3.846], [0.0, 4.08, -3.846], [1.923, 2.72, -3.846], [-1.923, 2.72, -3.846], [-1.923, 6.8, -1.923], [1.923, 6.8, -1.923], [-3.846, 5.44, -1.923], [0.0, 5.44, -1.923], [0.0, 9.519, 0.0], [0.0, 4.08, 0.0], [-1.923, 8.159, 0.0], [-1.923, 2.72, 0.0], [-1.923, 6.8, 1.923], [1.923, 6.8, 1.923], [-3.846, 5.44, 1.923], [0.0, 5.44, 1.923], [0.0, 9.519, 3.846], [0.0, 4.08, 3.846], [-1.923, 8.159, 3.846], [-1.923, 2.72, 3.846], [-1.958, 6.829, 5.789], [1.946, 6.779, 5.781], [-3.832, 5.394, 5.835], [-0.029, 5.524, 5.653], [-0.056, 4.1, 7.441], [1.864, 2.82, 7.678], [0.049, 9.496, 7.834], [1.936, 8.086, 7.74], [0.174, 5.488, 9.271], [1.106, 2.017, 9.76], [-3.516, 4.896, 10.087], [2.363, 7.177, 9.953], [1.779, 4.96, 10.848], [-1.372, 6.001, 10.869], [-0.846, 8.402, 11.449], [0.026, 3.349, 11.503], [-2.347, 3.313, 11.721], [1.507, 6.407, 12.701], [-2.485, 5.65, 12.875], [3.179, 4.635, 13.307], [-0.306, 1.948, 13.384], [-0.565, 7.329, 13.45], [-0.289, 4.694, 13.378], [1.486, 8.743, 14.947], [1.487, 6.028, 15.011], [1.477, 3.316, 15.081], [-2.374, 6.045, 15.079], [-0.447, 4.678, 16.396], [-0.439, 10.12, 16.386], [-0.449, 1.943, 16.409], [-0.438, 7.39, 16.399], [1.474, 6.03, 17.779], [-2.364, 6.03, 17.816], [1.468, 8.755, 17.814], [1.482, 3.308, 17.846], [-0.458, 1.948, 19.218], [-0.438, 7.379, 19.23], [-0.449, 10.129, 19.25], [-0.449, 4.686, 19.254]]}}], "notes_on_the_results": {"notes": ["in all of its cells the two crystals have mixed, so the interface isn't abrupt: the barrier there is that of the mixed layer found, and not of the contact's own crystal and face, and the interface energy includes the heat of that reaction, as far as this thin cell and short search let it go", "the search could add or remove atoms at the chemical potentials given, as if from a reservoir, and the interface energy includes what that gained; had the two crystals been their only source, with pure elements left over, the same cells would give −0.59 J/m², or less if those elements reacted in turn"]}, "run_times": ["structure search with the learned potential PET-MAD, 4 runs (87 to 135 atoms): 548 to 1,116 s each on 16 vCPUs (AMD EPYC).", "r²SCAN relaxation in our DFT code, 3 runs (87 to 133 atoms): 45 to 625 s each on 16 vCPUs (AMD EPYC).", "r²SCAN single point in our DFT code (132 atoms): 1,043 s on 16 vCPUs (Intel Xeon).", "r²SCAN single point in our DFT code, 2 runs (87 to 133 atoms): 94 to 147 s each on 16 vCPUs (AMD EPYC, Intel Xeon)."]}